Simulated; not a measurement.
{"formula": "Y3InO6", "space_group": "Cmc2_1", "property": "Seebeck coefficient against doping and temperature", "of": {"carriers": "holes"}, "method": {"name": "Boltzmann equation at a constant relaxation time, on r²SCAN's bands with spin–orbit coupling", "program": "The DFT code and BoltzTraP2 26.3.1", "known_error": "In our only tests with gaps over 1 eV in r²SCAN, on three oxides and TiCoSb, whose gaps reach 2.2 eV, it fell short of all 14 measured coefficients, typically by a third."}, "notes": ["BoltzTraP2 interpolated the bands from 148 k-points that symmetry leaves distinct, and misses further points near the edges by about 1 meV.", "Each mass is that of one parabolic band with as many holes and the same conductivity or Seebeck coefficient.", "The values without an axis are for grains of all orientations side by side.", "While one sign of carrier conducts, the coefficient depends on how the relaxation time changes with energy, and not on its length. The second set of values has scattering in proportion to the density of states, which in doped crystals missed measurements by more, nearly always falling short, and sometimes had the wrong sign.", "Doping only moves the Fermi level in the static crystal's bands, which is crude at 10²¹ per cm³. Phonon drag and polarons are left out, and whether the crystal can be so doped or so heated isn't calculated.", "The remaining notes are on the crystal's structure and ground state.", "The gap in r²SCAN is typically 20 to 30% too narrow, by our tests."], "caution": "Some of these results are doubtful; see the notes after them.", "structure": {"cell": {"a": 8.9, "b": 11.124, "c": 5.56}, "sites": [["Y", "4a", 0, 0.1009, 0], ["Y", "8b", 0.1969, 0.3927, 0.0539], ["In", "4a", 0, 0.3209, 0.5692], ["O", "4a", 0, 0.2806, 0.2146], ["O", "4a", 0, 0.4756, 0.7862], ["O", "8b", 0.1608, 0.0187, 0.2756], ["O", "8b", 0.1637, 0.2349, 0.7743]], "relaxed_in": "r²SCAN", "starting_structure": "a calculated one from the Alexandria database"}, "values": {"net_doping_per_cm3": [1e+18, 1e+19, 1e+20, 1e+21], "seebeck_coefficient_microvolt_per_K": {"300 K": [719, 521, 324, 134], "600 K": [787, 588, 390, 194], "900 K": [830, 631, 433, 236]}, "seebeck_coefficient_with_scattering_by_density_of_states_microvolt_per_K": {"300 K": [672, 474, 279, 98], "600 K": [747, 549, 351, 156], "900 K": [792, 594, 396, 199]}, "seebeck_coefficient_by_axis_microvolt_per_K": {"a": {"300 K": [772, 574, 375, 174], "600 K": [814, 615, 416, 215], "900 K": [841, 642, 444, 244]}, "b": {"300 K": [729, 531, 334, 152], "600 K": [826, 628, 430, 239], "900 K": [869, 671, 473, 276]}, "c": {"300 K": [701, 502, 305, 112], "600 K": [762, 564, 366, 168], "900 K": [808, 610, 412, 216]}}, "conductivity_over_relaxation_time_1e18_per_ohm_m_s": {"300 K": [0.0094, 0.094, 0.93, 8.2], "600 K": [0.0064, 0.064, 0.63, 5.7], "900 K": [0.0046, 0.045, 0.45, 4.2]}, "conductivity_over_relaxation_time_by_axis_1e18_per_ohm_m_s": {"a": {"300 K": [0.0059, 0.059, 0.6, 6.7], "600 K": [0.0056, 0.056, 0.56, 5.4], "900 K": [0.0044, 0.044, 0.43, 4.1]}, "b": {"300 K": [0.0034, 0.034, 0.33, 3.0], "600 K": [0.0028, 0.028, 0.28, 2.7], "900 K": [0.0024, 0.024, 0.24, 2.4]}, "c": {"300 K": [0.019, 0.19, 1.8, 15], "600 K": [0.011, 0.11, 1.1, 9.0], "900 K": [0.0069, 0.068, 0.68, 6.1]}}, "fermi_level_below_the_valence_band_top_eV": {"300 K": [-0.16, -0.1, -0.04, 0.04], "600 K": [-0.37, -0.25, -0.13, 0.0], "900 K": [-0.61, -0.43, -0.25, -0.07]}, "conductivity_mass_in_electron_masses": {"300 K": [3.0, 3.0, 3.0, 3.4], "600 K": [4.4, 4.4, 4.5, 4.9], "900 K": [6.2, 6.2, 6.2, 6.7]}, "seebeck_mass_in_electron_masses": {"300 K": [5.7, 5.7, 5.7, 5.2], "600 K": [4.8, 4.8, 4.8, 4.6], "900 K": [4.5, 4.5, 4.5, 4.4]}, "highest_power_factor_over_relaxation_time_1e10_W_per_m_K2_s": {"300 K": 16, "600 K": 22, "900 K": 23}, "doping_at_that_power_factor_per_cm3": {"300 K": 6e+20, "600 K": 1e+21, "900 K": 1e+21}, "seebeck_coefficient_at_that_power_factor_microvolt_per_K": {"300 K": 173, "600 K": 194, "900 K": 236}, "gap_of_these_bands_eV": 3.05}, "ground_state": {"method": "r²SCAN", "program": "dft", "energy_above_hull_meV_per_atom": 57, "magnetic_order": "none"}, "notes_on_the_results": {"notes": ["The bands have a gap of 3.05 eV, against a gap of 3.05 eV without spin–orbit coupling.", "Within 0.3 eV of their top, the valence bands have maxima at the zone-boundary point k = (0, 1, 0) (one valley, shared by 2 bands), at the zone-boundary point k = (0, 1, 0.5) (one valley, 0.10 eV lower), at the zone-boundary point k = (0, 1, 0) (one valley, 0.20 eV lower), at Γ (one valley, 0.21 eV lower) and further off at other points. Here k is in the reciprocal axes of the conventional cell. Valleys with a barrier of under 15 meV between them count as one.", "The highest power factor is sought among the dopings of 10¹⁷ to 10²¹ per cm³ that give the coefficient the carriers' own sign, and leave the Fermi level within 0.5 eV of the gap. At 600 and 900 K it is still rising at one of those limits.", "The remaining notes are on the crystal's structure and ground state.", "Another structure of this formula, one built by analogy in space group R-3, lies 49 meV per atom below the crystal."]}, "run_times": {"this_property": ["r²SCAN+SOC single point with band energies, 3 runs (20 atoms, 36 k-points): from 26 s (bands at 34 k-points) to 60 s (bands at 115 k-points) on 16 vCPUs (AMD EPYC), summing to 1.9 min.", "BoltzTraP2, band interpolation and Boltzmann transport (20 atoms, 32 bands, 148 irreducible k-points): 10 s on 4 vCPUs (AMD EPYC).", "BoltzTraP2, band interpolation and search for valleys (20 atoms, 32 bands, 148 irreducible k-points): 4 s on 4 vCPUs (AMD EPYC).", "Together these used 31 vCPU-minutes."]}}